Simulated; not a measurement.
{"subject": "Diffusion of one Cu adatom on two layers of pseudomorphic Ru on Pt(111)", "series": ["Adatoms on two layers of pseudomorphic Ru on Pt(111), in which the adatom changes", "Cu adatoms on Pt(111), with a pseudomorphic cap beneath them, in which the cap changes"], "substrate": "The cell has Pt₄₈Ru₃₂ and one adatom, in 11.10 × 11.10 Å at 60°, and is 24.6 Å high. It was cut from the fcc crystal (a = 3.926 Å in r²SCAN+rVV10), with close-packed rows along x, and its lowest 32 atoms are held. The added element's arrangement is a chosen model, begun on the sites that continue the metal's own stacking, and wasn't compared with others, such as mixed, clustered or misfitted ones. The clean slab was relaxed in each semilocal method, also from one random shake, which found nothing lower by over 0.02 eV. No other reconstruction was tried, whatever the real face does.", "method": {"r²SCAN+rVV10": "Plane-wave PAW in the DFT code, with a cutoff of 570 eV (the middle of a smooth one), 3 × 3 k-points centred on Γ, Gaussian smearing of 0.15 eV extrapolated to zero, and a dipole correction. Sites and saddles were run without spin, unless a test of each found a lower magnetic state. Each site and saddle is converged to 0.03 eV/Å on DFT's own forces, and each saddle's DFT curvature along its path is negative or nearly zero, unless a doubt says otherwise. Forces had an SCF tolerance of 1e-6 eV an atom, which is looser than the default. Each energy had the default, and the program's search for lower electronic states.", "PBEsol": "Converged in the same way at its own lattice constant (-0.2%), with a cutoff of 420 eV. Its points began at r²SCAN+rVV10's, and it had no search of its own for other sites or paths.", "RPBE": "Converged in the same way at its own lattice constant (+1.7%), with a cutoff of 420 eV. Its points began at r²SCAN+rVV10's, and it had no search of its own for other sites or paths.", "search": "The learned potential PET-MAD-S v1.6.0, corrected to this case's 11 r²SCAN+rVV10 points, proposed the structures. From 6 unlike places it found 2 sites and traced 2 paths between sites, and 4 exchanges with one surface atom, of which DFT followed the lowest if it came within about 0.6 eV of the hops. Every energy here is DFT's, but which sites a saddle joins, and the stability of each point in other directions, rest on that corrected potential. An exchange that DFT didn't follow can still end far below the adatom's lowest site.", "left_out": "The energies have no zero-point or thermal part, and no spin–orbit coupling. The cell is neutral, and the surface has no defects but those named."}, "known_errors": ["No measurement on a strained, capped, alloyed or partly covered metal was compared. Against 87 measured barriers on flat faces, mostly of metals, r²SCAN+rVV10's median error is 26% (0.08 eV), more often too high than too low, which misses our mark of 20%. Between cases that share an adatom or a substrate and differ by over 0.1 eV, it has the right order in 169 of 186 pairs, with a mean error of 47% of the mean difference. The measurements have errors too, and those of different laboratories sometimes differ severalfold. On the 67 that all three have, the median errors are 25% in r²SCAN+rVV10, 26% in PBEsol and 19% in RPBE.", "Against 26 measured adsorption energies of metal atoms, nearly all on metals, r²SCAN+rVV10's median error is 26% (0.53 eV; always guessing the measured median gives 15%), and it binds too strongly in 21. That misses our mark of 10%.", "A harder search from other starts, begun on another potential, was made for 24 random cases of this sort. It changed none of 31 barriers by over 0.03 eV, and 2 more had a value in only one of the searches. Rearranged structures are only met by chance, and it met one over 0.1 eV below the usual search's lowest in 1 of those cases. In one its lowest site was 1.6 eV (20%) higher.", "In 15 random cases on flat metals, two more layers with a finer k-mesh and more vacuum changed barriers by a mean of 0.01 eV (2% of their mean size) and at most 0.03 eV, and adsorption energies by a mean of 0.04 eV (1% or less of their mean size) and at most 0.14 eV. In 1 case the larger cell gave no barrier. In one more the two cells' lowest sites were unlike structures, 2.8 eV apart.", "In 11 random cases on flat metals, a wider cell changed barriers by a mean of 0.01 eV (3% of their mean size) and at most 0.07 eV, and adsorption energies by a mean of 0.04 eV (1% of their mean size) and at most 0.11 eV. In one more the two cells' lowest sites were unlike structures, 1.1 eV apart."], "meanings": "An adsorption energy is from the clean slab and the free atom, and is negative where the atom binds. A barrier for hopping is the highest saddle on the lowest route that was found from the adatom's lowest site to a copy of it, less that site's energy. A structure counts as rearranged, and not as a site, if an atom of the slab has left its place, or if the adatom lies over 2 Å below where it would touch the slab from above (by covalent radii).", "energies_eV": {"barrier for hopping, in the easiest direction": {"r²SCAN+rVV10": 0.13, "PBEsol": 0.136, "RPBE": 0.097}, "adsorption energy": {"r²SCAN+rVV10": -3.532, "PBEsol": -3.54, "RPBE": -2.68}}, "agreement_between_methods": ["The barrier for hopping spans 0.039 eV among these 3 methods, or 32% of their mean size.", "The adsorption energy spans 0.860 eV among these 3 methods, or 26% of their mean size.", "They agree on the sign of each energy that more than one of them gives."], "rates_per_second": {"about": "At 25, 100, 250 and 400 °C, for crossing one copy of that saddle from the site that its barrier counts from, by transition-state theory with no tunnelling or recrossing. Every method takes r²SCAN+rVV10's prefactors, which treat the adatom alone, on a held slab, as a quantum harmonic oscillator. The prefactors haven't been checked against measurements, and an error of 0.1 eV in a barrier changes a rate 49-fold at 25 °C and 5.6-fold at 400 °C.", "hopping, in the easiest direction": {"prefactor": "2.3e12, 2.3e12, 2.3e12, 2.3e12 (from vibrations of 2.8, 2.8 and 5.4 THz at the site, and 3.3 and 5.5 THz across the saddle)", "note": "The barrier is under 3 kT from 250 °C in r²SCAN+rVV10 and RPBE, and from 400 °C in PBEsol. The motion is then no longer by separate hops, and the rate is only a scale.", "r²SCAN+rVV10": "1.4e10, 4.0e10, 1.3e11, 2.4e11", "PBEsol": "1.1e10, 3.3e10, 1.1e11, 2.2e11", "RPBE": "5.2e10, 1.1e11, 2.6e11, 4.3e11", "fastest_over_slowest": "4.6, 3.4, 2.4, 2"}}, "routes_in_r²SCAN+rVV10": {"barrier for hopping, in the easiest direction": "Routes of this height span the whole plane. On the corrected potential one of them has 2 moves, of 1.6 and 1.6 Å, and advances by (1.4, 2.4) Å."}, "sites_and_saddles_in_r²SCAN+rVV10": {"lowest site": {"place": "an hcp hollow (above an atom of the second layer)", "nearest_neighbours_A": "3 Ru at 2.49", "height_over_the_clean_slab's_outermost_atom_A": 1.83, "most_displaced_atom_of_the_slab": "Ru, by 0.10 Å", "adatom's_Bader_charge_e": 0.01, "adatom's_Hirshfeld_moment_muB": 0.0, "change_in_the_work_function_eV": -0.08, "atoms_around_the_adatom_A": "Cu 0.00 0.00 0.00; Ru -1.47 0.85 -1.82; Ru 0.00 -1.70 -1.82; Ru 1.47 0.85 -1.82; Ru 0.00 3.20 -1.83; Ru -2.77 -1.60 -1.83; Ru 2.77 -1.60 -1.83; Ru 0.00 0.00 -3.78"}, "saddle of the hop": {"energy_over_the_lowest_site_eV": 0.13, "place": "a bridge", "nearest_neighbours_A": "2 Ru at 2.44", "height_over_the_clean_slab's_outermost_atom_A": 1.93, "most_displaced_atom_of_the_slab": "Ru, by 0.08 Å", "adatom's_Bader_charge_e": 0.01, "adatom's_Hirshfeld_moment_muB": 0.0, "change_in_the_work_function_eV": -0.14, "adatom's_rough_share_of_the_motion_along_the_path": 0.98, "atoms_around_the_adatom_A": "Cu 0.00 0.00 0.00; Ru 1.47 -0.10 -1.94; Ru -1.47 -0.10 -1.94; Ru 0.00 2.25 -1.91; Ru 0.00 -2.49 -1.90; Ru 0.00 -0.92 -3.89; Ru 2.78 2.28 -1.92; Ru -2.78 2.28 -1.92"}, "other site 1": {"energy_over_the_lowest_site_eV": 0.079, "place": "an fcc hollow (above no atom of the second layer)", "nearest_neighbours_A": "3 Ru at 2.53", "height_over_the_clean_slab's_outermost_atom_A": 1.94, "most_displaced_atom_of_the_slab": "Ru, by 0.03 Å", "adatom's_Bader_charge_e": 0.01, "adatom's_Hirshfeld_moment_muB": 0.0, "change_in_the_work_function_eV": -0.15, "atoms_around_the_adatom_A": "Cu 0.00 0.00 0.00; Ru 1.41 -0.81 -1.94; Ru -1.41 -0.81 -1.94; Ru 0.00 1.63 -1.94; Ru 2.77 1.60 -1.93; Ru 0.00 -3.20 -1.93; Ru -2.77 1.60 -1.93"}}, "clean_surface": {"work_function_eV": {"r²SCAN+rVV10": 4.74, "PBEsol": 4.82, "RPBE": 4.46}, "top_layer's_d_band_centre_from_the_Fermi_level_eV": {"r²SCAN+rVV10": {"Ru": -1.55}}}, "free_atom": {"moment_muB": {"r²SCAN+rVV10": 1.0, "PBEsol": 1.0, "RPBE": 1.0}}, "run_times": ["r²SCAN+rVV10 relaxation of a bulk metal in the DFT code (1 atoms): 10 s on 8 vCPUs (AMD EPYC).", "r²SCAN+rVV10 relaxation of a clean slab (80 atoms): 1,372 s on 16 vCPUs (AMD EPYC).", "search for sites and paths on the learned potential PET-MAD-S v1.6.0 (81 atoms): 162 s on 8 vCPUs (Intel Xeon).", "r²SCAN+rVV10 single points that steer the search in the DFT code, 2 runs (81 atoms): 191 to 291 s each on 16 vCPUs (AMD EPYC, Intel Xeon).", "search for sites and paths on the learned potential PET-MAD-S v1.6.0, corrected to the DFT points so far, 3 runs (81 atoms): 212 to 948 s each on 8 vCPUs (AMD EPYC).", "r²SCAN+rVV10 points that settle a minimum, and its search for lower states, in the DFT code, 2 runs (81 atoms): 1,781 to 2,552 s each on 16 vCPUs (AMD EPYC).", "r²SCAN+rVV10 points that settle a saddle, and its search for lower states, in the DFT code (81 atoms): 2,222 s on 16 vCPUs (Intel Xeon).", "r²SCAN+rVV10 single point of a clean slab, with the search for lower states, in the DFT code (80 atoms): 2,159 s on 16 vCPUs (Intel Xeon).", "r²SCAN+rVV10 states of a free atom in the DFT code (1 atoms): 40 s on 8 vCPUs (AMD EPYC).", "r²SCAN+rVV10 single points for the adatom's vibrations in the DFT code, 2 runs (81 atoms): 531 to 537 s each on 16 vCPUs (AMD EPYC 9755).", "PBEsol relaxation of a bulk metal in the DFT code (1 atoms): 7 s on 8 vCPUs (AMD EPYC).", "PBEsol relaxation of a clean slab, 2 runs (80 atoms): 26 to 302 s each on 16 vCPUs (AMD EPYC).", "PBEsol single point of a clean slab, with the search for lower states, in the DFT code (80 atoms): 579 s on 16 vCPUs (Intel Xeon).", "PBEsol states of a free atom in the DFT code (1 atoms): 11 s on 8 vCPUs (AMD EPYC).", "PBEsol points that settle a minimum, and its search for lower states, in the DFT code, 2 runs (81 atoms): 447 to 723 s each on 16 vCPUs (AMD EPYC, Intel Xeon).", "PBEsol points that settle a saddle, and its search for lower states, in the DFT code (81 atoms): 604 s on 16 vCPUs (Intel Xeon).", "RPBE relaxation of a bulk metal in the DFT code (1 atoms): 8 s on 8 vCPUs (AMD EPYC).", "RPBE relaxation of a clean slab, 2 runs (80 atoms): 28 to 320 s each on 16 vCPUs (AMD EPYC).", "RPBE single point of a clean slab, with the search for lower states, in the DFT code (80 atoms): 1,865 s on 16 vCPUs (Intel Xeon).", "RPBE states of a free atom in the DFT code (1 atoms): 11 s on 8 vCPUs (AMD EPYC).", "RPBE points that settle a minimum, and its search for lower states, in the DFT code, 2 runs (81 atoms): 516 to 769 s each on 16 vCPUs (Intel Xeon).", "RPBE points that settle a saddle, and its search for lower states, in the DFT code (81 atoms): 826 s on 16 vCPUs (Intel Xeon)."]}